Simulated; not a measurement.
{"series": "A molecule breaks one of a surface atom's bonds (the etchant: HCl; the proton's relay: none; the surface: Ge(111), with one F on each top Ge atom; the site: 1; the atom's end groups at first: F; the kind of bond: one to the solid; the earlier steps' gas: F₂)", "what_changes": "the number of earlier steps on that atom", "about": "These values are gathered from the members' own records, and the series may have further members that aren't given here. A pair of members is compared in the methods that have both. The methods disagree on it if two put it in opposite orders, each by more than any stated margin, and it's otherwise too close to tell if one is within that margin. Signs are counted likewise. A percentage is null where the mean size is within the margin. Agreement between methods doesn't show that they're right.", "quantities": [{"quantity": "the barrier from the lowest earlier minimum on the surface to the saddle, in eV", "methods_and_checks": ["Plane-wave PAW DFT on slabs in the DFT code, with no zero-point terms. A learned potential proposed the structures, r²SCAN+rVV10 converged them, and any other method is a single point on those. Where 17 saddles from the same search were set against experiments, mostly for small molecules on silicon and metals, r²SCAN+rVV10's energy from the gas was off by 0.38 eV on average (70% of their mean size), and too low in 16. Against seven measured activation energies of eliminations from silanes, halodisilanes and germanes in the gas, r²SCAN+rVV10 with zero-point terms was off by 0.18 eV on average (8%), and missed our mark on the changes between like reactions (0.28 eV off, or about 100% of their mean size). On those molecules ωB97M-V (7%) and CCSD(T) (5%) met our marks. The highest step of one atom's removal didn't predict the measured activation energies of eight whole etches of Si and SiO₂, and missed our mark. Three of those, all by halogens or their atoms, had a stage for which no path to a stable product was found, and the other five were off by 0.8 eV on average (about 80%). RPBE has no dispersion term, so can put a state that dispersion binds, as it does a large adsorbed molecule, far too high. The methods' agreement is therefore also counted without it."], "members": [{"member": "0, (*Ge)₃GeF, bond to *Ge (a back bond)", "r²SCAN+rVV10": 1.5, "HSE06-D3(BJ)": 1.65, "rev-vdW-DF2": 1.44, "RPBE": 1.73, "ωB97M-V": 1.83}, {"member": "1, (*Ge)₂GeF₂, bond to *Ge (a back bond)", "note": "Its own record lists a doubt. In the surface before the step F74 lies 1.8 Å under Ge46, where it may not get directly from the gas.", "r²SCAN+rVV10": 1.24, "HSE06-D3(BJ)": 1.3, "rev-vdW-DF2": 0.85, "RPBE": 0.85}, {"member": "2, (*Ge)GeF₃, bond to *Ge (a back bond)", "note": "Other bonds changed too, so its value isn't this step's. In the surface before the step F76 lies 2.4 Å under Ge46, where it may not get directly from the gas. Earlier steps left its group in a pit, and the value includes the relief of any strain there."}], "agreement": {"margin": 0.03, "all methods but RPBE": {"on_each_member's_sign": {"agree": 2, "disagree": 0}, "on_each_pair's_order": {"agree": 1, "disagree": 0}}, "all methods": {"on_each_member's_sign": {"agree": 2, "disagree": 0}, "on_each_pair's_order": {"agree": 1, "disagree": 0}}, "HSE06-D3(BJ) against r²SCAN+rVV10": {"on_each_member's_sign": {"agree": 2, "disagree": 0}, "on_each_pair's_order": {"agree": 1, "disagree": 0}, "mean_difference": 0.105, "mean_absolute_difference_as_percent_of_the_mean_size": 7.7, "mean_absolute_difference_in_changes_between_members_as_percent_of_their_mean_size": 34.6}, "rev-vdW-DF2 against r²SCAN+rVV10": {"on_each_member's_sign": {"agree": 2, "disagree": 0}, "on_each_pair's_order": {"agree": 1, "disagree": 0}, "mean_difference": -0.225, "mean_absolute_difference_as_percent_of_the_mean_size": 16.4, "mean_absolute_difference_in_changes_between_members_as_percent_of_their_mean_size": 126.9}, "RPBE against r²SCAN+rVV10": {"on_each_member's_sign": {"agree": 2, "disagree": 0}, "on_each_pair's_order": {"agree": 1, "disagree": 0}, "mean_difference": -0.08, "mean_absolute_difference_as_percent_of_the_mean_size": 22.6, "mean_absolute_difference_in_changes_between_members_as_percent_of_their_mean_size": 238.5}}}, {"quantity": "the largest rise on the whole way from the reactants to the products, any desorption included, in eV", "methods_and_checks": ["Plane-wave PAW DFT on slabs in the DFT code, with no zero-point terms. A learned potential proposed the structures, r²SCAN+rVV10 converged them, and any other method is a single point on those. Where 17 saddles from the same search were set against experiments, mostly for small molecules on silicon and metals, r²SCAN+rVV10's energy from the gas was off by 0.38 eV on average (70% of their mean size), and too low in 16. Against seven measured activation energies of eliminations from silanes, halodisilanes and germanes in the gas, r²SCAN+rVV10 with zero-point terms was off by 0.18 eV on average (8%), and missed our mark on the changes between like reactions (0.28 eV off, or about 100% of their mean size). On those molecules ωB97M-V (7%) and CCSD(T) (5%) met our marks. The highest step of one atom's removal didn't predict the measured activation energies of eight whole etches of Si and SiO₂, and missed our mark. Three of those, all by halogens or their atoms, had a stage for which no path to a stable product was found, and the other five were off by 0.8 eV on average (about 80%). RPBE has no dispersion term, so can put a state that dispersion binds, as it does a large adsorbed molecule, far too high. The methods' agreement is therefore also counted without it."], "members": [{"member": "0, (*Ge)₃GeF, bond to *Ge (a back bond)", "r²SCAN+rVV10": 1.5, "HSE06-D3(BJ)": 1.65, "rev-vdW-DF2": 1.44, "RPBE": 1.96, "ωB97M-V": 1.83}, {"member": "1, (*Ge)₂GeF₂, bond to *Ge (a back bond)", "note": "Its own record lists a doubt. In the surface before the step F74 lies 1.8 Å under Ge46, where it may not get directly from the gas.", "r²SCAN+rVV10": 1.24, "HSE06-D3(BJ)": 1.3, "rev-vdW-DF2": 0.85, "RPBE": 1.04}, {"member": "2, (*Ge)GeF₃, bond to *Ge (a back bond)", "note": "Other bonds changed too, so its value isn't this step's. In the surface before the step F76 lies 2.4 Å under Ge46, where it may not get directly from the gas. Earlier steps left its group in a pit, and the value includes the relief of any strain there."}], "agreement": {"margin": 0.03, "all methods but RPBE": {"on_each_member's_sign": {"agree": 2, "disagree": 0}, "on_each_pair's_order": {"agree": 1, "disagree": 0}}, "all methods": {"on_each_member's_sign": {"agree": 2, "disagree": 0}, "on_each_pair's_order": {"agree": 1, "disagree": 0}}, "HSE06-D3(BJ) against r²SCAN+rVV10": {"on_each_member's_sign": {"agree": 2, "disagree": 0}, "on_each_pair's_order": {"agree": 1, "disagree": 0}, "mean_difference": 0.105, "mean_absolute_difference_as_percent_of_the_mean_size": 7.7, "mean_absolute_difference_in_changes_between_members_as_percent_of_their_mean_size": 34.6}, "rev-vdW-DF2 against r²SCAN+rVV10": {"on_each_member's_sign": {"agree": 2, "disagree": 0}, "on_each_pair's_order": {"agree": 1, "disagree": 0}, "mean_difference": -0.225, "mean_absolute_difference_as_percent_of_the_mean_size": 16.4, "mean_absolute_difference_in_changes_between_members_as_percent_of_their_mean_size": 126.9}, "RPBE against r²SCAN+rVV10": {"on_each_member's_sign": {"agree": 2, "disagree": 0}, "on_each_pair's_order": {"agree": 1, "disagree": 0}, "mean_difference": 0.13, "mean_absolute_difference_as_percent_of_the_mean_size": 24.1, "mean_absolute_difference_in_changes_between_members_as_percent_of_their_mean_size": 253.8}}}, {"quantity": "the saddle's energy from the gas, in eV", "methods_and_checks": ["Plane-wave PAW DFT on slabs in the DFT code, with no zero-point terms. A learned potential proposed the structures, r²SCAN+rVV10 converged them, and any other method is a single point on those. Where 17 saddles from the same search were set against experiments, mostly for small molecules on silicon and metals, r²SCAN+rVV10's energy from the gas was off by 0.38 eV on average (70% of their mean size), and too low in 16. Against seven measured activation energies of eliminations from silanes, halodisilanes and germanes in the gas, r²SCAN+rVV10 with zero-point terms was off by 0.18 eV on average (8%), and missed our mark on the changes between like reactions (0.28 eV off, or about 100% of their mean size). On those molecules ωB97M-V (7%) and CCSD(T) (5%) met our marks. The highest step of one atom's removal didn't predict the measured activation energies of eight whole etches of Si and SiO₂, and missed our mark. Three of those, all by halogens or their atoms, had a stage for which no path to a stable product was found, and the other five were off by 0.8 eV on average (about 80%). RPBE has no dispersion term, so can put a state that dispersion binds, as it does a large adsorbed molecule, far too high. The methods' agreement is therefore also counted without it."], "members": [{"member": "0, (*Ge)₃GeF, bond to *Ge (a back bond)", "r²SCAN+rVV10": 1.33, "HSE06-D3(BJ)": 1.53, "rev-vdW-DF2": 1.32, "RPBE": 1.96, "ωB97M-V": 1.67}, {"member": "1, (*Ge)₂GeF₂, bond to *Ge (a back bond)", "note": "Its own record lists a doubt. In the surface before the step F74 lies 1.8 Å under Ge46, where it may not get directly from the gas.", "r²SCAN+rVV10": 0.98, "HSE06-D3(BJ)": 1.1, "rev-vdW-DF2": 0.65, "RPBE": 1.04}, {"member": "2, (*Ge)GeF₃, bond to *Ge (a back bond)", "note": "Other bonds changed too, so its value isn't this step's. In the surface before the step F76 lies 2.4 Å under Ge46, where it may not get directly from the gas. Earlier steps left its group in a pit, and the value includes the relief of any strain there."}], "agreement": {"margin": 0.03, "all methods but RPBE": {"on_each_member's_sign": {"agree": 2, "disagree": 0}, "on_each_pair's_order": {"agree": 1, "disagree": 0}}, "all methods": {"on_each_member's_sign": {"agree": 2, "disagree": 0}, "on_each_pair's_order": {"agree": 1, "disagree": 0}}, "HSE06-D3(BJ) against r²SCAN+rVV10": {"on_each_member's_sign": {"agree": 2, "disagree": 0}, "on_each_pair's_order": {"agree": 1, "disagree": 0}, "mean_difference": 0.16, "mean_absolute_difference_as_percent_of_the_mean_size": 13.9, "mean_absolute_difference_in_changes_between_members_as_percent_of_their_mean_size": 22.9}, "rev-vdW-DF2 against r²SCAN+rVV10": {"on_each_member's_sign": {"agree": 2, "disagree": 0}, "on_each_pair's_order": {"agree": 1, "disagree": 0}, "mean_difference": -0.17, "mean_absolute_difference_as_percent_of_the_mean_size": 14.7, "mean_absolute_difference_in_changes_between_members_as_percent_of_their_mean_size": 91.4}, "RPBE against r²SCAN+rVV10": {"on_each_member's_sign": {"agree": 2, "disagree": 0}, "on_each_pair's_order": {"agree": 1, "disagree": 0}, "mean_difference": 0.345, "mean_absolute_difference_as_percent_of_the_mean_size": 29.9, "mean_absolute_difference_in_changes_between_members_as_percent_of_their_mean_size": 162.9}}}, {"quantity": "the adsorption energy, in eV", "methods_and_checks": ["Plane-wave PAW DFT on slabs in the DFT code, with no zero-point terms. A learned potential proposed the structures, r²SCAN+rVV10 converged them, and any other method is a single point on those. Where 17 saddles from the same search were set against experiments, mostly for small molecules on silicon and metals, r²SCAN+rVV10's energy from the gas was off by 0.38 eV on average (70% of their mean size), and too low in 16. Against seven measured activation energies of eliminations from silanes, halodisilanes and germanes in the gas, r²SCAN+rVV10 with zero-point terms was off by 0.18 eV on average (8%), and missed our mark on the changes between like reactions (0.28 eV off, or about 100% of their mean size). On those molecules ωB97M-V (7%) and CCSD(T) (5%) met our marks. The highest step of one atom's removal didn't predict the measured activation energies of eight whole etches of Si and SiO₂, and missed our mark. Three of those, all by halogens or their atoms, had a stage for which no path to a stable product was found, and the other five were off by 0.8 eV on average (about 80%). RPBE has no dispersion term, so can put a state that dispersion binds, as it does a large adsorbed molecule, far too high. The methods' agreement is therefore also counted without it."], "members": [{"member": "0, (*Ge)₃GeF, bond to *Ge (a back bond)", "r²SCAN+rVV10": -0.17, "HSE06-D3(BJ)": -0.13, "rev-vdW-DF2": -0.12, "RPBE": 0.23, "ωB97M-V": -0.16}, {"member": "1, (*Ge)₂GeF₂, bond to *Ge (a back bond)", "note": "Its own record lists a doubt. In the surface before the step F74 lies 1.8 Å under Ge46, where it may not get directly from the gas.", "r²SCAN+rVV10": -0.26, "HSE06-D3(BJ)": -0.2, "rev-vdW-DF2": -0.2, "RPBE": 0.19}, {"member": "2, (*Ge)GeF₃, bond to *Ge (a back bond)", "note": "Its own record lists a doubt. In the surface before the step F76 lies 2.4 Å under Ge46, where it may not get directly from the gas. Earlier steps left its group in a pit, and the value includes the relief of any strain there.", "r²SCAN+rVV10": -0.3, "HSE06-D3(BJ)": -0.22, "rev-vdW-DF2": -0.21, "RPBE": 0.31}], "agreement": {"margin": 0.03, "all methods but RPBE": {"on_each_member's_sign": {"agree": 3, "disagree": 0}, "on_each_pair's_order": {"agree": 2, "disagree": 0, "too_close_to_tell": 1}}, "all methods": {"on_each_member's_sign": {"agree": 0, "disagree": 3}, "on_each_pair's_order": {"agree": 1, "disagree": 2}}, "HSE06-D3(BJ) against r²SCAN+rVV10": {"on_each_member's_sign": {"agree": 3, "disagree": 0}, "on_each_pair's_order": {"agree": 2, "disagree": 0, "too_close_to_tell": 1}, "mean_difference": 0.06, "mean_absolute_difference_as_percent_of_the_mean_size": 24.7, "mean_absolute_difference_in_changes_between_members_as_percent_of_their_mean_size": 30.8}, "rev-vdW-DF2 against r²SCAN+rVV10": {"on_each_member's_sign": {"agree": 3, "disagree": 0}, "on_each_pair's_order": {"agree": 2, "disagree": 0, "too_close_to_tell": 1}, "mean_difference": 0.0667, "mean_absolute_difference_as_percent_of_the_mean_size": 27.4, "mean_absolute_difference_in_changes_between_members_as_percent_of_their_mean_size": 30.8}, "RPBE against r²SCAN+rVV10": {"on_each_member's_sign": {"agree": 0, "disagree": 3}, "on_each_pair's_order": {"agree": 1, "disagree": 2}, "mean_difference": 0.487, "mean_absolute_difference_as_percent_of_the_mean_size": 200.0, "mean_absolute_difference_in_changes_between_members_as_percent_of_their_mean_size": 161.5}}}, {"quantity": "the reaction energy, in eV", "methods_and_checks": ["Plane-wave PAW DFT on slabs in the DFT code, with no zero-point terms. A learned potential proposed the structures, r²SCAN+rVV10 converged them, and any other method is a single point on those. Where 17 saddles from the same search were set against experiments, mostly for small molecules on silicon and metals, r²SCAN+rVV10's energy from the gas was off by 0.38 eV on average (70% of their mean size), and too low in 16. Against seven measured activation energies of eliminations from silanes, halodisilanes and germanes in the gas, r²SCAN+rVV10 with zero-point terms was off by 0.18 eV on average (8%), and missed our mark on the changes between like reactions (0.28 eV off, or about 100% of their mean size). On those molecules ωB97M-V (7%) and CCSD(T) (5%) met our marks. The highest step of one atom's removal didn't predict the measured activation energies of eight whole etches of Si and SiO₂, and missed our mark. Three of those, all by halogens or their atoms, had a stage for which no path to a stable product was found, and the other five were off by 0.8 eV on average (about 80%). RPBE has no dispersion term, so can put a state that dispersion binds, as it does a large adsorbed molecule, far too high. The methods' agreement is therefore also counted without it."], "members": [{"member": "0, (*Ge)₃GeF, bond to *Ge (a back bond)", "r²SCAN+rVV10": 0.2, "HSE06-D3(BJ)": 0.34, "rev-vdW-DF2": 0.34, "RPBE": 0.93, "ωB97M-V": 0.23}, {"member": "1, (*Ge)₂GeF₂, bond to *Ge (a back bond)", "note": "Its own record lists a doubt. In the surface before the step F74 lies 1.8 Å under Ge46, where it may not get directly from the gas. It's to the lowest product found, which is at another bond or site than the path. The path's own is -0.06 eV in r²SCAN+rVV10.", "r²SCAN+rVV10": -0.14, "HSE06-D3(BJ)": -0.02, "rev-vdW-DF2": -0.04, "RPBE": 0.3}, {"member": "2, (*Ge)GeF₃, bond to *Ge (a back bond)", "note": "Its own record lists a doubt. In the surface before the step F76 lies 2.4 Å under Ge46, where it may not get directly from the gas. Earlier steps left its group in a pit, and the value includes the relief of any strain there. It's to the lowest product found.", "r²SCAN+rVV10": -0.18, "HSE06-D3(BJ)": -0.29, "rev-vdW-DF2": -0.19, "RPBE": -0.93}], "agreement": {"margin": 0.03, "all methods but RPBE": {"on_each_member's_sign": {"agree": 2, "disagree": 0, "too_close_to_tell": 1}, "on_each_pair's_order": {"agree": 3, "disagree": 0}}, "all methods": {"on_each_member's_sign": {"agree": 2, "disagree": 1}, "on_each_pair's_order": {"agree": 3, "disagree": 0}}, "HSE06-D3(BJ) against r²SCAN+rVV10": {"on_each_member's_sign": {"agree": 2, "disagree": 0, "too_close_to_tell": 1}, "on_each_pair's_order": {"agree": 3, "disagree": 0}, "mean_difference": 0.05, "mean_absolute_difference_as_percent_of_the_mean_size": 71.2, "mean_absolute_difference_in_changes_between_members_as_percent_of_their_mean_size": 65.8}, "rev-vdW-DF2 against r²SCAN+rVV10": {"on_each_member's_sign": {"agree": 3, "disagree": 0}, "on_each_pair's_order": {"agree": 3, "disagree": 0}, "mean_difference": 0.0767, "mean_absolute_difference_as_percent_of_the_mean_size": 48.1, "mean_absolute_difference_in_changes_between_members_as_percent_of_their_mean_size": 39.5}, "RPBE against r²SCAN+rVV10": {"on_each_member's_sign": {"agree": 2, "disagree": 1}, "on_each_pair's_order": {"agree": 3, "disagree": 0}, "mean_difference": 0.14, "mean_absolute_difference_as_percent_of_the_mean_size": 369.2, "mean_absolute_difference_in_changes_between_members_as_percent_of_their_mean_size": 389.5}}}]}